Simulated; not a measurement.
{"formula": "CoV5O12", "space_group": "P1", "property": "a calculation that gave no result", "of": {"calculation": "a fit to the energies of spin orders", "settings": {"transition": "Curie"}}, "method": {"name": "a fit to the energies of spin orders, for the crystal as relaxed in r²SCAN+U (U = 2.3 eV on Co and 1 eV on V)", "program": "The DFT code for the ground state"}, "notes": ["The remaining notes are on the crystal's structure and ground state.", "In our tests on oxides, the gap in r²SCAN with a U missed measured ones by 0.5 eV on average, and was about as often too wide as too narrow.", "r²SCAN+U can choose the wrong magnetic order, or give one to a crystal that really has none.", "With a U, an order of the d orbitals can distort a crystal far more than it really does."], "structure": {"cell": {"a": 5.761, "b": 6.696, "c": 6.713, "alpha": 83.94, "beta": 74.88, "gamma": 74.65}, "sites": [["Co", "1a", 0, 0, 0], ["V", "1a", 0.0046, 0.8864, 0.5236], ["V", "1a", 0.4861, 0.2945, 0.301], ["V", "1a", 0.4972, 0.1735, 0.8275], ["V", "1a", 0.5096, 0.7012, 0.7016], ["V", "1a", 0.9885, 0.4756, 0.1194], ["O", "1a", 0.0149, 0.0087, 0.2964], ["O", "1a", 0.1165, 0.2787, 0.9525], ["O", "1a", 0.187, 0.4415, 0.2877], ["O", "1a", 0.3048, 0.7456, 0.5363], ["O", "1a", 0.3932, 0.8936, 0.875], ["O", "1a", 0.4733, 0.182, 0.5352], ["O", "1a", 0.5223, 0.4655, 0.8118], ["O", "1a", 0.6001, 0.1234, 0.1072], ["O", "1a", 0.6888, 0.4606, 0.2585], ["O", "1a", 0.8085, 0.7161, 0.5571], ["O", "1a", 0.8801, 0.0504, 0.7229], ["O", "1a", 0.9741, 0.7047, 0.0002]], "relaxed_in": "r²SCAN+U (U = 2.3 eV on Co and 1 eV on V)", "starting_structure": "a calculated one from the Alexandria database"}, "ground_state": {"method": "r²SCAN+U", "program": "dft", "energy_above_hull_meV_per_atom": 43, "magnetic_order": "ferromagnetic"}, "notes_on_the_results": {"notes": ["The calculation in r²SCAN+U (U = 2.3 eV on Co and 1 eV on V) gave no ordering temperature. The couplings were to be fitted to the energies of collinear orders. 16 runs were made, in cells of up to 36 atoms, of which 9 are left out, for moments that changed their sizes or directions. The k-meshes have 40 to 80 points. That leaves too few to fix the couplings, so there are no values. Spins that turn over or change size with their order don't follow a Heisenberg model.", "The remaining notes are on the crystal's structure and ground state.", "The crystal's structure is within 0.1 Å of space group C2.", "The crystal's relaxation began in space group C2 with 18 atoms in the primitive cell, and didn't keep that symmetry."]}, "run_times": {"this_calculation": ["r²SCAN+U single point, 16 runs (spin-polarised): from 24 s (18 atoms, 80 k-points) to 83 s (36 atoms, 48 k-points) on 16 vCPUs (AMD EPYC), summing to 15 min."]}}